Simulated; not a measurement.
{"formula": "AgAlP2Se6", "space_group": "C2", "property": "lattice thermal conductivity", "of": {"temperature_K": 600}, "method": {"name": "the phonons' Boltzmann equation with three-phonon, four-phonon and isotope scattering, and wave-like tunnelling between branches, on forces from r²SCAN+rVV10", "program": "The DFT code, phono3py 4.13 and FourPhonon 1.3, with our own scripts for the force constants", "known_error": "In our tests near 300 K, some in PBEsol, crystals that were too anharmonic for this method or had imaginary modes came out at 0.3 to 4 times the measured value."}, "notes": ["The crystal is taken as perfectly ordered, and any mixing of its elements on one kind of site, as in a solid solution, would usually lower the conductivity, and greatly if their masses differ widely.", "An element's sites are numbered in the order in which the structure lists them.", "Wavevectors q are in the reciprocal axes of the conventional cell.", "The remaining notes are on the crystal's structure and ground state.", "r²SCAN+rVV10 puts Cu's and Ag's filled d levels too high, so such a compound's gap is typically 0.6 to 1.1 eV too narrow, and can close."], "caution": "Some of these results are doubtful; see the notes after them.", "values": {"conductivity_W_per_m_K": null}, "structure": {"cell": {"a": 6.341, "b": 10.994, "c": 7.059, "beta": 106.72}, "sites": [["Ag", "2a", 0, 0, 0], ["Al", "2a", 0, 0.6662, 0], ["P", "4c", 0.0528, 0.3334, 0.1644], ["Se", "4c", 0.2189, 0.5093, 0.2535], ["Se", "4c", 0.225, 0.6756, 0.7502], ["Se", "4c", 0.2465, 0.8146, 0.2508]], "relaxed_in": "r²SCAN+rVV10", "starting_structure": "a calculated one from the Materials Project"}, "ground_state": {"method": "r²SCAN+rVV10", "program": "dft", "energy_above_hull_meV_per_atom": 0, "magnetic_order": "none"}, "notes_on_the_results": {"notes": ["The conductivity isn't settled, since at 600 K the calculated widths of its phonons are on average 14.8% of their frequencies, and we trust this perturbation theory only up to 8%. Without four-phonon scattering, whose calculated rates are unsure once they are so high, the mean width would be 9.8%. The fitted force constants give no imaginary phonon.", "Much of the heat would pass by tunnelling between modes, which this method overestimates in a crystal of weakly bound layers, chains or molecules. The solution itself came to 0.50 W/(m K), as a mean over directions. That and the figures below may be far off, and count as no values. In our tests, crystals that were too anharmonic mostly came out at 0.4 to 0.9 times their measured conductivities, but CuI at 4 times. The force constants were fitted to the forces in 142 randomly displaced supercells, with Born charges found by perturbation theory with r²SCAN.", "By direction, the solution came to 0.64 W/(m K) along a, 0.60 along b and 0.30 along c, and its principal values are 0.27, 0.60 and 0.64. The lowest lies 2° from the normal to a and b. The lowest isn't settled, since much of it is tunnelling between modes, which this method overestimates across weakly bound layers or chains.", "The heat capacity is 1.71 MJ/(m³ K). In displacements as large as classical thermal motion's, the cubic forces are 25% of the harmonic ones. The strongest bonds set that figure, which says little of a loosely held atom. Over all the modes, most of which carry little heat, the phonons' widths are on average 14.8% of their frequencies, and would be 9.8% without four-phonon scattering. Four-phonon collisions make 27% of the scattering of those that carry the heat.", "Half of the heat is carried by phonons below 24 cm⁻¹, and nine tenths below 102, in a spectrum that reaches 478 and whose widest gap runs from 363 to 424. Half is carried by free paths of over 12 nm, in modes that hold 0.26% of the heat capacity. Half is carried by phonons that are faster than 2.1 km/s, and half by those that live longer than 5.0 ps. These medians follow whichever modes still carry the heat, so more scattering can raise them.", "By frequency, in steps of 50 cm⁻¹ from zero, the shares of the heat are 77, 13, 4, 1, 0 and 1%, with 4% above 300. By branch, counted from the lowest at each wavevector, the first 6 carry 22, 29, 27, 2, 2 and 5%, and the other 24 together 14%.", "These are the 8 modes with the largest shares of the heat on this mesh of 990 wavevectors, each with its number of equivalent wavevectors, its frequency, speed and lifetime, and their joint share: branch 3 at q = (1/11, 0, 0), ×2, 22 cm⁻¹, 4.4 km/s, 13 ps, 4.6%; branch 3 at q = (1/11, 0, −1/9), ×2, 22 cm⁻¹, 4.2 km/s, 11 ps, 3.9%; branch 2 at q = (0, 0, 1/9), ×2, 7 cm⁻¹, 1.3 km/s, 110 ps, 3.8%; branch 3 at q = (0, 0, 1/9), ×2, 16 cm⁻¹, 2.6 km/s, 22 ps, 3.1%; branch 3 at q = (1/11, 0, 1/9), ×2, 24 cm⁻¹, 3.8 km/s, 12 ps, 2.8%; branch 2 at q = (1/11, 0, −1/9), ×2, 14 cm⁻¹, 2.2 km/s, 27 ps, 2.7%; branch 3 at q = (0, 1/5, 1/9), ×4, 29 cm⁻¹, 4.1 km/s, 3.8 ps, 2.5%; branch 2 at q = (0, 1/5, 1/9), ×4, 17 cm⁻¹, 2.1 km/s, 13 ps, 2.3%. The modes nearest Γ also stand for the longer waves that the mesh misses, so their shares, and those of the lowest frequencies, depend on the mesh. The four-phonon rates are sampled at random, so the lifetime and share of a mode that is scattered mostly that way can be far off.", "It would be 27% higher without four-phonon scattering, the same with one isotope of each element, and the same by relaxation times. Tunnelling between modes gives 42% of it, or 0.21 W/(m K), which is left out of the shares of the heat above. Our own correction for the longest sound waves, which phono3py's mesh samples poorly, gives 11% of the conductivity. In grains of 100 nm, whose walls scatter every phonon, it is 0.45 W/(m K), or 90% as much. That includes 0.21 W/(m K) of tunnelling, which was calculated again with the walls' scattering added to the modes' widths. Of the heat in those grains, tunnelling aside, half is carried below 28 cm⁻¹ and nine tenths below 141, and the lowest three branches carry 72%. Tunnelling isn't calculated again for the mean values without four-phonon scattering and with one isotope of each element, but is held at 0.21 W/(m K).", "By the fitted force constants, the lowest optical mode at Γ is 42 cm⁻¹, with 66% of its kinetic energy on Ag and 29% on Se; and the lowest mode of the waves that double the cell, at q = (0, 0, 1/2), is 19 cm⁻¹, moving the atoms mostly along a, with 67% of its kinetic energy on Se (24% on Se1 and 22% on Se3) and 21% on Ag. Under 40 cm⁻¹ the fit can be off by tens of cm⁻¹, and can hide a weak instability. A mode can be low because its atoms are heavy, so these shares needn't show which atom is held most loosely.", "At 600 K its phonons are strongly damped. Heat then also shifts their frequencies, which is left out, and can change the value by a third or more.", "A separate calculation of its harmonic spectrum, by frozen waves, found no imaginary mode at its own wavevectors."]}, "run_times": {"this_property": ["Drawing of randomly displaced supercells: 2 s on 4 vCPUs (AMD EPYC).", "r²SCAN+rVV10 single point, 140 runs: from 8 s (40 atoms, 2×2×2 k-mesh) to 34 s (50 atoms, 18 k-points) on 16 vCPUs (AMD EPYC), summing to 33 min.", "r²SCAN+rVV10 single point, 6 runs (30 atoms, 2×2×2 k-mesh): 22 to 26 s each on 4 vCPUs (AMD EPYC), summing to 2.4 min.", "r²SCAN DFPT permittivity and Born charges with their ground state (10 atoms, 80 k-points, further k-points of its own for the field's response): 43 s on 16 vCPUs (AMD EPYC).", "phono3py and FourPhonon, phonon Boltzmann transport with three-phonon scattering and randomly sampled four-phonon processes, after a fit of force constants to given forces (10 atoms, 990 three-phonon q-points): 6.3 min on 16 vCPUs (AMD EPYC).", "Together these used 11 vCPU-hours."]}}